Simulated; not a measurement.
{"step": "CH3N(CH)CH2CH2N(CH3)CH3* → CH3N(CH3)CH2CH2NCH3* + CH*", "face": "Ni₂Al₃(10-11)", "about": "Part of a network of reactions for the thermal atomic layer deposition of Ni2Al3 on itself. The slab was cut from the crystal at rev-vdW-DF2's lattice (a = 4.023, c = 4.895 Å), and is 8.5 Å thick, with its lowest 56% of atoms held and Al outermost. In rev-vdW-DF2 it had the lowest surface energy of 27 endings of 9 low-index faces that aren't polar, each in its smallest cell, at chemical potentials midway between those of the film's equilibria with its two neighbouring solids. In rev-vdW-DF2's tests of this slab with Cl, CO and an adatom, a finer k-mesh than the energies' moved an energy of adsorption by up to 0.01 eV (0.9%), a wider cell (where the site was the same) by 0.01 eV (0.9%), and more held layers by 0.04 eV (2.9%), where the percentages are of those energies' mean size.", "method": "Plane-wave PAW DFT in our DFT code. rev-vdW-DF2 made the structures and vibrations, from starts that learned potentials proposed, and r²SCAN+rVV10, optB88-vdW and RPBE are single points on those structures. optB88-vdW is close kin to rev-vdW-DF2, so their agreement shows little, and RPBE has no dispersion, so it binds large fragments too weakly. A star marks what is adsorbed. Each fragment is alone in its cell on a clean face, where a film that grows is crowded and rough. Energies are electronic, with no zero-point energy unless they say so. The slab is Al60Ni30, with its lowest 50 atoms held, in a cell of 1.21 nm² by 25 Å, with a dipole correction. Its k-mesh is 2×2 shifted for structures and 3×3 for energies, which are extrapolated from a Gaussian smearing of 0.2 eV. Each energy had a search for lower electronic states. rev-vdW-DF2's also tested for a magnet, and the other methods have spin only where it found one. Wavenumbers are with the slab held still, so by the reduced mass the stretch of a bond to one of its atoms is too low, by up to about half where that atom is much the lighter. Reactants and products are each at their lowest found, and apart, from runs that aren't among those timed here. Atoms count as bonded within 1.22 times the sum of their covalent radii plus 0.1 Å, and hollows of different stacking aren't told apart.", "search": "The learned potential PET-MAD began 18 scans and 40 guesses with the bonds half made, and refined the lowest, which it also tried at 24 other places. Another learned potential climbed from 32 copies of the lowest tops. DFT tried 3 of the lowest paths, and a lower one may exist. Moves between sites and conformers are taken to be faster than the step. One calculator jumped between all these structures, which is the likely cause of any warning on its trajectory's energy.", "known_errors": ["Against 15 barriers of small molecules on Ru, Rh, Ir and NiAl, derived from measurements (three are those of functionals that match molecular beams, one of them RPBE), the mean absolute error was 0.41 eV (46% of the mean size) in rev-vdW-DF2, 0.50 (55%) in r²SCAN+rVV10, 0.35 (39%) in optB88-vdW and 0.16 (18%) in RPBE. On average rev-vdW-DF2 put the 7 from the gas 0.56 eV (77%) too low, the 5 splittings on the surface 0.29 eV (31%) too low and the 3 recombinations 0.28 eV (22%) too high. In rev-vdW-DF2, 29 differences between them of over 0.2 eV (0.87 on average) were 58% off, and 86% had the right sign. So rev-vdW-DF2 missed our pass mark (0.2 eV and 25%, with differences under 50% off and 85% right in sign). RPBE met it. Trends between faces are barely tested. No measured case had a halogen, a precursor or a large ligand, or was on Mo or a silicide.", "A random 162 steps were searched again on PET-MAD alone, about three times as hard and from another seed. In rev-vdW-DF2 its top was over 0.1 eV lower (about 14% of a typical barrier) in 24, and that much higher in 11. Only 10 of the lower ones were converged saddles that lead to the products, and those were at most 0.5 eV lower.", "As a test of the program alone, VASP made r²SCAN+rVV10 single points on the same structures for 1099 steps of smaller fragments without spin. Its barriers differed from our DFT code's by a mean 0.004 eV (0.6% of their mean size), and by at most 0.03."], "outcome": "The top is a saddle that was converged on DFT's forces, with a negative curvature along its mode. DFT relaxations from its two sides gave the structures before and after it. Those could stop at 0.05 eV/Å, so either may be a shelf and no true minimum.", "top_above_the_reactants_eV": {"rev-vdW-DF2": 0.79, "r²SCAN+rVV10": 0.73, "optB88-vdW": 0.78, "RPBE": 0.82, "range": "0.09 eV, 12% of their mean size (0.06 eV without RPBE)"}, "reaction_energy_eV": {"rev-vdW-DF2": -1.69, "r²SCAN+rVV10": -1.99, "optB88-vdW": -1.72, "RPBE": -1.75, "range": "0.30 eV, 17% of their mean size (0.30 eV without RPBE)", "signs": "agree"}, "rates": {"about": "By transition-state theory, at kT/h over the highest in free energy of the top and the two sides, with no tunnelling, diffusion or count of equivalent paths. Where two fragments meet, a constant is per site, and is to be multiplied by both coverages. The adsorbate's atoms vibrate harmonically on a rigid slab, with imaginary modes and those under 50 cm⁻¹ raised to that, which understates the entropy of what is loosely bound.", "°C": [200, 300, 400], "forward": {"rev-vdW-DF2_zero_point_change_to_the_top_eV": -0.09, "rev-vdW-DF2_prefactor_over_the_top_at_300_°C_per_s": "1.7e+13", "log10_rate_constant_per_s": {"rev-vdW-DF2": [5.7, 7.1, 8.1], "r²SCAN+rVV10": [6.3, 7.6, 8.5], "optB88-vdW": [5.8, 7.2, 8.1], "RPBE": [5.4, 6.8, 7.8], "range": [0.9, 0.8, 0.7], "range_without_RPBE": [0.6, 0.5, 0.4]}}, "backward": {"rev-vdW-DF2_zero_point_change_to_the_top_eV": -0.02, "rev-vdW-DF2_prefactor_over_the_top_at_300_°C_per_s": "9.1e+12", "log10_rate_constant_per_s": {"rev-vdW-DF2": [-13.2, -8.6, -5.4], "r²SCAN+rVV10": [-15.8, -10.8, -7.2], "optB88-vdW": [-13.5, -8.9, -5.6], "RPBE": [-14.2, -9.5, -6.1], "range": [2.6, 2.2, 1.8], "range_without_RPBE": [2.6, 2.2, 1.8]}}}, "in_rev-vdW-DF2": {"apart": {"CH3N(CH)CH2CH2N(CH3)CH3*": "C to 2 Al; N to 1 Al (×2)", "CH3N(CH3)CH2CH2NCH3*": "N to 2 Al; N to 1 Al", "CH*": "C to 4 Al"}, "along_the_path": {"before": {"eV_against_the_top_on_the_structures_mesh": -0.53, "parting_C1–N3_Å": 1.51, "bonded": "C to 2 Al; N to 1 Al (×2)"}, "top": {"eV_against_the_top_on_the_structures_mesh": 0.0, "parting_C1–N3_Å": 1.97, "bonded": "C to 4 Al; N to 1 Al (×2)"}, "after": {"eV_against_the_top_on_the_structures_mesh": -1.27, "parting_C1–N3_Å": 2.96, "bonded": "C to 4 Al; N to 1 Al (×2)"}}, "at_the_top": {"bonds_to_the_slab_Å": {"C1–Al(s)": [2.04, 2.04, 2.44, 2.49], "N3–Al(s)": [1.96], "N14–Al(s)": [2.27]}, "own_bonds_Å": {"N3–C4": 1.45, "N3–C8": 1.45, "C8–C11": 1.54, "C11–N14": 1.49, "N14–C15": 1.48, "N14–C19": 1.48}, "bader_charge_e": -2.19, "bader_charges_e": {"C1": -1.53, "N3": -1.14, "C4": 0.33, "C8": 0.34, "C11": 0.28, "N14": -1.08, "C15": 0.28, "C19": 0.28}, "work_function_eV": {"clean": 3.87, "with_it": 2.74}, "largest_move_of_a_slab_atom_Å": 0.45, "wavenumbers_cm-1": "473i 78 100 108 139 153 189 217 237 247 267 289 299 313 362 429 450 465 489 498 545 684 780 859 896 946 965 996 1014 1022 1076 1081 1103 1137 1157 1168 1208 1281 1285 1320 1362 1384 1387 1405 1407 1415 1417 1420 1429 1432 1438 1444 2865 2876 2887 2892 2899 2913 2915 2920 2951 2966 2971 2981 3004 3011", "structure_Å": "C1 0.00 0.00 1.07; H2 0.47 -0.25 2.05; N3 -1.56 0.80 1.99; C4 -2.18 -0.24 2.78; H5 -2.42 -1.11 2.14; H6 -3.14 0.09 3.23; H7 -1.51 -0.57 3.60; C8 -1.14 1.92 2.81; H9 -0.62 1.55 3.72; H10 -0.40 2.52 2.24; C11 -2.33 2.81 3.21; H12 -2.32 3.02 4.30; H13 -3.27 2.28 2.98; N14 -2.39 4.13 2.51; C15 -3.65 4.78 2.94; H16 -4.51 4.19 2.61; H17 -3.66 4.87 4.04; H18 -3.72 5.79 2.50; C19 -1.27 4.97 2.97; H20 -0.30 4.54 2.67; H21 -1.29 5.06 4.07; H22 -1.35 5.97 2.52; Al(s) -1.98 1.16 0.11; Al(s) 1.85 -1.09 -0.08; Al(s) 0.86 1.48 -0.04; Al(s) -0.86 -1.46 -0.06; Al(s) -2.42 3.85 0.25"}}, "run_times": ["a search for a fragment's poses with the learned potential PET-MAD (112 atoms): 816 s on 16 vCPUs (AMD EPYC).", "a search for a step's saddles with the learned potential PET-MAD (112 atoms): 1,817 s on 16 vCPUs (Intel Xeon).", "rev-vdW-DF2 search for a saddle and its ends in our DFT code, with the learned potential PET-MAD choosing the steps (112 atoms): 1,275 s on 16 vCPUs (Intel Xeon).", "rev-vdW-DF2 relaxation of a slab in our DFT code (90 atoms): 31 s on 16 vCPUs (AMD EPYC).", "rev-vdW-DF2 single point on a slab in our DFT code, with a search for lower electronic states, 3 runs (90 to 112 atoms): 43 to 650 s each on 16 vCPUs (AMD EPYC, Intel Xeon).", "r²SCAN+rVV10 single point on a slab in our DFT code, with a search for lower electronic states, 2 runs (90 to 112 atoms): 135 to 218 s each on 16 vCPUs (AMD EPYC, Intel Xeon).", "optB88-vdW single point on a slab in our DFT code, with a search for lower electronic states, 2 runs (90 to 112 atoms): 32 to 55 s each on 16 vCPUs (AMD EPYC).", "RPBE single point on a slab in our DFT code, with a search for lower electronic states, 2 runs (90 to 112 atoms): 42 to 50 s each on 16 vCPUs (AMD EPYC, Intel Xeon).", "searches for saddles and their ends with a learned potential, and not DFT (112 atoms): 11 s on one shared H100.", "rev-vdW-DF2 force constants of an adsorbate by finite differences in our DFT code, 4 runs (112 atoms): 472 to 762 s each on 16 vCPUs (AMD EPYC, Intel Xeon)."]}